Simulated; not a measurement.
{"formula": "Ga2O3", "space_group": "C2/m", "property": "the elastic constants, and the bulk, shear and Young's moduli", "method": {"name": "small strains, starting from the crystal as relaxed in vdW-DF3-opt2", "program": "VASP 6.6.1", "run_in": "vdW-DF3-opt2", "as_run": ["VASP strained the relaxed crystal, in vdW-DF3-opt2."], "in_general": "The cell is strained slightly along each independent direction, its atoms are relaxed, and the elastic constants are read from the stresses, in the ground state's own method and magnetic order. The moduli are Hill's means for a dense polycrystal at 0 K. They say how a perfect crystal gives at first, and nothing of when it yields or breaks. Our DFT code, VASP or ABINIT gives the forces and stresses, and our own scripts fit the constants to them. Outside our DFT code they also relax the atoms, and they correct VASP's stress for its cutoff."}, "notes": ["VASP strained the relaxed crystal, in vdW-DF3-opt2."], "structure": {"cell": {"a": 12.34, "b": 3.067, "c": 5.846, "beta": 103.76}, "sites": [["Ga", "4i", 0.0907, 0, 0.295], ["Ga", "4i", 0.3413, 0, 0.1862], ["O", "4i", 0.1656, 0, 0.6093], ["O", "4i", 0.1732, 0, 0.0625], ["O", "4i", 0.4962, 0, 0.7556]], "relaxed_in": "vdW-DF3-opt2", "starting_structure": "a measured one from the Crystallography Open Database"}, "values": {"bulk_modulus_in_GPa": 163, "shear_modulus_in_GPa": 71, "Young's_modulus_in_GPa": 186}, "notes_on_the_results": {"notes": ["Elastic constants in GPa (atoms relaxed under strains of about 1%, x along a and y in the plane of a and b): C₁₁ = 216, C₁₂ = 112, C₁₃ = 124, C₂₂ = 322, C₂₃ = 74.0, C₃₃ = 316, C₄₄ = 49.8, C₅₅ = 64.2, C₆₆ = 90.1, C₁₅ = −18.3, C₂₅ = 11.5, C₃₅ = 8.1, C₄₆ = 17.9.", "A polycrystal, by Hill's mean: bulk modulus 163 GPa, shear modulus 71.0 GPa, Young's modulus 186 GPa, Poisson's ratio 0.31."]}, "run_times": {"this_calculation": ["The learned potential PET-OMat, finite-difference Hessian to precondition DFT's relaxation, 9 runs (10 atoms): 9 to 11 s each on 4 vCPUs, summing to 95 s.", "VASP, vdW-DF3-opt2 relaxation in a fixed cell for the elastic constants, 9 runs (10 atoms, 200 k-points): from 2.0 min (2 steps) to 4.5 min (3 steps) on 16 vCPUs, summing to 31 min.", "Together these used 8.3 vCPU-hours."]}}